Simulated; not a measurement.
{"formula": "Cs2RbCu2F7", "space_group": "I4/mmm", "property": "magnetic ground state among collinear orders", "method": {"name": "r²SCAN", "program": "dft", "known_error": "On oxides and halides that come out as metals without a U in our tests, it told rightly whether a magnet has a net moment or is an antiferromagnet in 25 of 44, and gave moments to 32 of 38 that have no magnetic order. Its competing phases and elements may have used any of our builds. Put on one zero, their energies agreed within 0.13 meV per atom in nine of ten, but about one magnetic run in fifty ended in another state."}, "notes": ["The moments are spins alone, and a site's is that within a sphere whose radius is about 0.4 of its atom's shortest bond.", "A label such as F2 counts that element's sites, in the structure's order.", "Without a U, r²SCAN can turn an insulating oxide or halide with moments into a metal.", "r²SCAN can give a metal moments that are too large, or that the real one lacks, and can choose the wrong order."], "caution": "Some of these results are doubtful; see the notes after them.", "values": {"magnetic_order": "antiferromagnetic", "kind_of_order_is_decided_in_this_method": true, "net_moment_μB_per_formula_unit": 0.0, "site_moments_μB": {"Cu": [0.75, -0.75], "F2": [0.07, -0.07], "F3": [0.05, -0.05]}, "list_of_orders": [{"order": "spins opposed in all of the Cu–Cu pairs at 3.90 Å, none at 4.23 Å and none at 7.80 Å", "energy_meV_per_magnetic_atom": -19.5}, {"order": "the ground state's order (spins opposed in all of the Cu–Cu pairs at 3.90 Å, none at 4.23 Å and all at 7.80 Å)", "energy_meV_per_magnetic_atom": -19.4}, {"order": "spins opposed in all of the Cu–Cu pairs at 3.90 Å, half at 4.23 Å and half at 7.80 Å", "energy_meV_per_magnetic_atom": -6.0}, {"order": "parallel spins", "energy_meV_per_magnetic_atom": 0}, {"order": "spins opposed in all of the Cu–Cu pairs at 3.90 Å, all at 4.23 Å and half at 7.80 Å", "energy_meV_per_magnetic_atom": 2.7}]}, "structure": {"cell": {"a": 4.251, "c": 22.06}, "sites": [["Cs", "4e", 0, 0, 0.1821], ["Rb", "2a", 0, 0, 0], ["Cu", "4e", 0, 0, 0.4123], ["F", "2b", 0, 0, 0.5], ["F", "4e", 0, 0, 0.3262], ["F", "8g", 0, 0.5, 0.0877]], "relaxed_in": "r²SCAN", "starting_structure": "a calculated one from the Alexandria database"}, "ground_state": {"method": "r²SCAN", "program": "dft", "energy_above_hull_meV_per_atom": 40}, "notes_on_the_results": {"notes": ["By their coarse meshes of k-points, the list's energies can be several meV off.", "Spins are opposed in all of the Cu–Cu pairs at 3.87 Å and in none at 4.25 Å. The spins form alternating (001) layers, 3.9 to 7.2 Å apart. The pairs that F bridges at over 140° are Cu–F–Cu at 3.87 Å (180°), all opposed; and Cu–F–Cu at 4.25 Å (180°), all parallel.", "This is the lowest state found from nine collinear starts. The list's distances and energies, per Cu, are from rougher runs with fewer k-points, on the structure relaxed from parallel spins. With the two compared states relaxed and with the full k-points, this state lies 23 meV per Cu below parallel spins. The list leaves out further states, from 0.0 up.", "The Cu ions lie on a symmetry axis and, by a rough count from the net moment, may have their d level partly filled, and no run started from a Jahn–Teller distortion that alternates from ion to ion. So r²SCAN could have missed a gap that needs such a distortion, or an order of the orbitals or charges."]}}